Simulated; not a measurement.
{"formula": "Pb3UO6", "space_group": "Pnma", "property": "relaxed structure and formation energy", "method": {"name": "r²SCAN", "program": "dft", "known_error": "On compounds of Pa to Cm in our tests, with or without rVV10, it missed over 50 measured formation enthalpies by 0.07 to 0.08 eV per atom and 147 volumes by 2.2% on average. Its competing phases and elements may have used any of our builds. Put on one zero, their energies agreed within 0.13 meV per atom in nine of ten, but about one magnetic run in fifty ended in another state."}, "notes": ["The values with spin–orbit coupling rest on a further run, with no atom moved. All the others leave it out. With Pa to Cm we haven't tested the coupling's effect on the formation energy against measurement, and it can differ much between functionals and between programs.", "The hull is built from a list of measured and predicted phases of these elements, in the same method. Most of those were relaxed by a learned potential and then loosely by DFT, which in a few left the potential's cell as it was.", "In our tests the cohesive energies of Th to Cm missed by up to 1 eV per atom.", "Without spin–orbit coupling, which lowers free atoms of Tl, Pb, Bi and Po, the cohesive energy is too high.", "A label such as Pb1 counts that element's sites, in the structure's order.", "The formation energy is relative to fcc Pb, α-U and O₂ molecules.", "Our list of phases has no other structure of this formula, so none was compared.", "Uranium has no stable isotope, so this crystal is radioactive.", "Where empty 5f levels set the gap, that in r²SCAN can be far narrower than a hybrid functional's, and we haven't tested it against measurement.", "With spin–orbit coupling a gap in r²SCAN is usually too narrow, so it needn't be nearer the real one than the gap without."], "caution": "Some of these results are doubtful; see the notes after them.", "structure": {"cell": {"a": 13.762, "b": 8.231, "c": 12.447}, "sites": [["Pb", "4c", 0.0028, 0.25, 0.0145], ["Pb", "4c", 0.0341, 0.25, 0.5259], ["Pb", "4c", 0.1794, 0.25, 0.7624], ["Pb", "4c", 0.3515, 0.25, 0.2314], ["Pb", "8d", 0.2315, 0.5304, 0.0059], ["U", "8d", 0.0869, 0.5022, 0.2598], ["O", "4c", 0.0391, 0.25, 0.2258], ["O", "4c", 0.2007, 0.25, 0.5851], ["O", "4c", 0.3466, 0.25, 0.415], ["O", "4c", 0.3691, 0.25, 0.7913], ["O", "8d", 0.0519, 0.0582, 0.7059], ["O", "8d", 0.0685, 0.5515, 0.0986], ["O", "8d", 0.1101, 0.0543, 0.4186], ["O", "8d", 0.2295, 0.0385, 0.2258]], "relaxed_in": "r²SCAN", "before_relaxation": {"source": "a measured one from the Crystallography Open Database", "space_group": "Pnma", "cell": {"a": 13.71, "b": 8.21, "c": 12.36}, "sites": [["Pb", "4c", 0.004, 0.25, 0.015], ["Pb", "4c", 0.032, 0.25, 0.526], ["Pb", "4c", 0.183, 0.25, 0.763], ["Pb", "4c", 0.353, 0.25, 0.229], ["Pb", "8d", 0.231, 0.531, 0.003], ["U", "8d", 0.086, 0.502, 0.26], ["O", "4c", 0.041, 0.25, 0.231], ["O", "4c", 0.208, 0.25, 0.589], ["O", "4c", 0.348, 0.25, 0.416], ["O", "4c", 0.373, 0.25, 0.791], ["O", "8d", 0.045, 0.054, 0.706], ["O", "8d", 0.067, 0.543, 0.098], ["O", "8d", 0.112, 0.043, 0.42], ["O", "8d", 0.232, 0.032, 0.235]]}}, "values": {"formation_energy_eV_per_atom": -2.119, "energy_above_hull_meV_per_atom": 0, "cohesive_energy_eV_per_atom": 5.21, "band_gap_eV": 1.71, "gap_is_direct": true, "least_direct_gap_eV": 1.71, "density_g_per_cm3": 9.0, "volume_Å3_per_atom": 17.62, "magnetic_order": "none", "formation_energy_with_spin_orbit_eV_per_atom": -2.056, "band_gap_with_spin_orbit_eV": 1.5, "least_direct_gap_with_spin_orbit_eV": 1.5, "dimensions_of_bonding": 3, "is_polar": false, "nearest_neighbours_Å": {"U–O": 2.01, "Pb–O": 2.23}, "neighbours": {"Pb1": "6 O (3 at 2.32 to 2.37 and 3 at 2.68 to 2.84 Å)", "Pb2": "5 O (2 at 2.34, 1 at 2.41 and 2 at 2.75 Å) [3 more O at 3.22 to 3.27 Å]", "Pb3": "6 O at 2.23 to 2.72 Å", "Pb4": "6 O at 2.29 to 2.88 Å", "Pb5": "5 O at 2.26 to 2.79 Å", "U": "6 O at 2.01 to 2.22 Å [UO₆ octahedron, uneven bonds, angles 86 to 95°]", "O1": "2 U at 2.22 Å (139° apart) and 2 Pb at 2.64 and 2.68 Å", "O2": "4 Pb (1 at 2.23, 2 at 2.26 and 1 at 2.41 Å)", "O3": "4 Pb (1 at 2.29, 1 at 2.32 and 2 at 2.39 Å)", "O4": "2 U at 2.16 Å (141° apart) and 1 Pb at 2.63 Å", "O5": "1 U at 2.01 Å and 3 Pb (1 at 2.46, 1 at 2.75 and 1 at 2.88 Å)", "O6": "1 U at 2.06 Å and 3 Pb (1 at 2.37, 1 at 2.53 and 1 at 2.84 Å)", "O7": "1 U at 2.06 Å and 2 Pb at 2.34 and 2.44 Å", "O8": "1 U at 2.04 Å and 3 Pb (1 at 2.42, 1 at 2.72 and 1 at 2.79 Å)"}, "shortest_distances_of_other_pairs_Å": {"Pb–Pb": 3.56, "Pb–U": 3.74}, "lowest_mixture_of_other_formulas": [{"formula": "PbUO4", "space_group": "Pbcm", "share_of_atoms": 0.6, "formation_energy_eV_per_atom": -2.671, "structure_is_from": "the Materials Project"}, {"formula": "PbO", "space_group": "P4/nmm", "share_of_atoms": 0.4, "formation_energy_eV_per_atom": -1.248, "structure_is_from": "the Materials Project"}], "energy_above_that_mixture_meV_per_atom": -17}, "measured": ["Measured at an unlisted temperature: a = 13.710 Å, b = 8.210 Å and c = 12.360 Å (Sterns, Acta Crystallographica 23, 264, 1967; COD 2310493). The relaxed volume is 1.3% larger. In the measured cell, the relaxed fractional coordinates put every atom within 0.13 Å of its measured place.", "Measured: volume 17.39 Å³/atom (diffraction)."], "notes_on_the_results": {"notes": ["DFT reaches this structure both by itself and after a learned potential has taken the relaxation's first steps. No distortion of lower symmetry was looked for, except any that an order of spins or orbitals brings, so the crystal may be unstable against one.", "Through its 5 to 6 O, each Pb shares a face with 0 to 1 Pb, edges with 2 to 5 Pb and 0 to 2 U, and corners with 0 to 6 Pb (Pb–O–Pb 93 to 129°) and 1 to 4 U. Through its 6 O, U shares edges with 4 Pb, and corners with 6 Pb and 2 U (U–O–U 139 to 141°).", "The relaxed crystal is itself among the listed phases, one from the Materials Project, and the Materials Project or the COD lists a sample in its space group.", "No moments survive from a start with parallel spins.", "The band gap is direct, at Γ.", "Its band edges weren't searched for again with spin–orbit coupling, so its gap with that may be too wide."]}, "run_times": {"relaxation_and_ground_state": ["The learned potential PET-OMat, first guess at the structure, which DFT may not use (80 atoms): 18 s on 4 vCPUs (AMD EPYC).", "r²SCAN single point, 3 runs (80 atoms): from 33 s to 44 s (both of those: 12 k-points, spin-polarised) on 16 vCPUs, summing to 1.9 min.", "r²SCAN single point (80 atoms, 8 k-points): 48 s on 4 vCPUs (AMD EPYC 9R45).", "r²SCAN relaxation, 2 runs (80 atoms): 27 s (12 k-points, 8 steps) and 33 s (8 k-points, 11 steps) on one H100 GPU.", "r²SCAN single point with band energies (80 atoms, 12 k-points, bands at 52 k-points): 1.7 min on 16 vCPUs (Intel Xeon).", "r²SCAN single point with band energies (80 atoms, 12 k-points, bands at 5 k-points): 2.1 min on 4 vCPUs (Intel Xeon Platinum 8488C).", "r²SCAN+SOC single point with band energies (80 atoms, 8 k-points, bands at 11 k-points): 2.3 min on 16 vCPUs (Intel Xeon).", "Together these used 1.8 vCPU-hours and 59 s of an H100."]}}